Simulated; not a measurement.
{"formula": "Tl2AgNp3S8", "space_group": "Cm", "property": "refractive index and optical absorption", "method": {"name": "r²SCAN+rVV10 by independent particles, moved to HSE06's gap, without excitons, local fields, phonons or spin–orbit coupling", "program": "dft", "known_error": "We have no test on magnets, and in our tests on 54 other crystals with direct gaps over 1.2 eV, it missed the refractive index measured below the gap by 3% on average."}, "notes": ["Spin–orbit coupling, which is left out, splits a partly filled f shell, and may change the gap and this spectrum markedly.", "The onsets share the error of HSE06's gap. We have no test on such magnets, and in our tests on four magnetic dioxides of actinides HSE06 missed the measured gap by 0.3 eV on average.", "The remaining notes are on the crystal's structure and ground state.", "A partly filled 5f shell has several states in r²SCAN, and a calculation can end in one that is up to 0.1 eV per atom above the lowest, with another gap and another ranking of the magnetic orders. An order of the 5f electrons can distort a crystal far more here than it really does: in our tests it strained a cubic one by 3.5%.", "The ground state's moments on neptunium are the spins alone, without the orbital moments that spin–orbit coupling brings. The real moments on neptunium, and their order, may be quite different, or they may vanish.", "r²SCAN puts the filled 5f levels of neptunium too high and the empty ones too low, so the real gap may be much wider than r²SCAN's.", "The ground state's band edges weren't searched for again with spin–orbit coupling, so its gap with that may be too wide. The ground state's two gaps alone don't show whether spin–orbit coupling has inverted the bands.", "r²SCAN+rVV10 can choose the wrong magnetic order, or give one to a crystal that really has none."], "caution": "Some of these results are doubtful; see the notes after them.", "structure": {"cell": {"a": 13.904, "b": 7.78, "c": 7.634, "beta": 106.74}, "sites": [["Tl", "2a", 0, 0, 0], ["Tl", "2a", 0.3426, 0, 0.9982], ["Ag", "2a", 0.4527, 0, 0.5101], ["Np", "2a", 0.9301, 0, 0.4852], ["Np", "4b", 0.1809, 0.2518, 0.4771], ["S", "2a", 0.1283, 0, 0.6807], ["S", "2a", 0.2059, 0, 0.258], ["S", "2a", 0.6541, 0, 0.6915], ["S", "2a", 0.7376, 0, 0.2795], ["S", "4b", 0.3772, 0.2385, 0.6696], ["S", "4b", 0.4823, 0.2477, 0.2879]], "relaxed_in": "r²SCAN+rVV10", "starting_structure": "a calculated one from the Alexandria database"}, "values": {"refractive_index_at_long_wavelengths": 3.61, "electronic_permittivity": 13.0, "refractive_index_at_589_nm": 2.49, "refractive_index_at_589_nm_by_polarisation": {"along b": 2.37, "nearly perpendicular to the bc plane": 2.41, "at 8° from c": 2.72}, "birefringence_at_long_wavelengths": 1.094, "birefringence_at_589_nm": 0.341, "abbe_number": null, "onset_of_direct_absorption_at_1_per_μm_eV": 0.65, "onset_above_band_gap_eV": 0.05, "onset_of_direct_absorption_at_10_per_μm_eV": 0.65, "direct_absorption_at_589_nm_per_μm": 16, "efficiency_of_an_ideal_solar_cell_0.5_μm_thick_by_direct_absorption_percent": 18.5}, "ground_state": {"method": "r²SCAN+rVV10", "program": "dft", "energy_above_hull_meV_per_atom": 120, "magnetic_order": "antiferromagnetic", "kind_of_order_is_decided_in_this_method": false}, "notes_on_the_results": {"notes": ["Every transition is moved up by 0.50 eV, which makes the least direct gap 0.65 eV, as in HSE06. The band gap in HSE06 is 0.60 eV, and without phonons nothing is absorbed between the two.", "The transition across r²SCAN+rVV10's least direct gap is weak: its Kane energy 2|p|²/m is 0.18 eV, as a mean over polarisations. No transition at that point up to 3.0 eV higher has a mean Kane energy of 1 eV. But absorption is strong just above that gap, so the transition across the least direct gap doesn't describe the edge.", "Some polarisation reaches 1 per μm at 0.65 eV, and at 0.78 eV all of them do, a spread of 0.13 eV. The first polarisation lies along b and the last at 28° from a, 90° apart.", "Up to 8 eV, the mean ε₂, smoothed by 0.1 eV, has peaks of 15 at 0.9 eV, 3.7 at 1.9 eV and 7.1 at 5.8 eV.", "Light of 589 nm lies above the direct gap, so the index there is the real part of a complex one, which we haven't tested and which can change fast with the wavelength. The mean index rises by 0.0197 from 656 to 486 nm, for an Abbe number of 75.4, which doesn't count, since the crystal absorbs at or near those wavelengths.", "Sunlight (AM1.5G) offers 62.3 mA/cm² above the band gap of 0.60 eV, of which a film 500 nm thick on a mirror, with no reflection at its front, absorbs 61.1. With only the radiative loss of a perfect absorber with that gap, a film's efficiency would be 18.5%. That is as uncertain as the absorption near the edge.", "The shift exceeds the gap that it corrects, so the strength of the absorption near the edge is uncertain. Where that absorption is strong, the index is uncertain too, even at long wavelengths. In a magnet one shift for all transitions is crude, and those within an ion's own shell, which colour many such crystals, are missing. With Tl and Np, spin–orbit coupling could lower the edge by anything from almost nothing to about 1.2 eV, and no value from this spectrum is corrected for that. If p, d or f levels of Tl and Np form a band edge, spin–orbit coupling mixes them, which can brighten a weak or forbidden transition, though not one that parity forbids, and can shrink the spread between polarisations. r²SCAN+rVV10 misplaces the f levels of Np, so the transitions from or to them are unreliable.", "The remaining notes are on the crystal's structure and ground state.", "The crystal's relaxation began in space group R3m with 14 atoms in the primitive cell, and didn't keep that symmetry.", "The magnetic order is undecided, since a start with parallel spins from this structure ends lower.", "Relaxed from the crystal's structure, a start with parallel spins ends as low or lower, so the magnetic order is in doubt."]}, "run_times": {"this_property": ["HSE06 single point with band energies, 4 runs (28 atoms, 12 k-points, spin-polarised): from 29 min to 54 min (both of those: bands at 6 k-points) on 32 vCPUs (Intel Xeon), summing to 2.8 h.", "PBEsol+U single point, 2 runs (28 atoms, 4 k-points, spin-polarised): 1.7 to 7.4 min each on 4 vCPUs (Intel Xeon).", "PBEsol+U search for the lowest filling of the orbitals (28 atoms, 4 k-points, spin-polarised, light settings): 19 min on 4 vCPUs (Intel Xeon).", "r²SCAN+rVV10 single point with independent-particle optics, with its SCF unconverged, 2 runs (28 atoms, 60 k-points, 212 empty bands, spin-polarised): 15 to 27 min each on 16 vCPUs (Intel Xeon).", "r²SCAN+rVV10 single point with independent-particle optics (28 atoms, 60 k-points, 212 empty bands, k·p interpolation between the k-points, spin-polarised): 2.1 h on 32 vCPUs (Intel Xeon).", "r²SCAN+rVV10 single point with independent-particle optics (28 atoms, 60 k-points, 1 k-point for the optics, 108 empty bands, spin-polarised): 21 min on 16 vCPUs (AMD EPYC).", "Together these used 177 vCPU-hours."]}}